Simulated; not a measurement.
{"formula": "SrMn5Cl12", "space_group": "C2/m", "property": "effective masses", "method": {"name": "r²SCAN+U+rVV10 without spin–orbit coupling or phonons, as the bare bands' conductivity masses, averaged over each edge's carriers at 300 K", "program": "The DFT code and BoltzTraP2 26.3.1"}, "notes": ["The layers lie in the ab plane.", "A carrier's mass is the harmonic mean over directions.", "The distance to the next band is the least at one k-point, among the states within 0.1 eV of the edge.", "A density-of-states mass is that of one band with both spins which would hold as many carriers.", "The moments are held in their order, which a real crystal may have lost at 300 K. Another order, even of nearly the same energy, can halve or double a heavy mass.", "Values are capped at 50 mₑ. A heavier mass is only rough, and the interpolation's noise can make it far too light.", "The calculated cell is nearly 3 copies of a smaller one. That folds the bands, so the next band can be the same one, brought from another wavevector.", "These masses can depend strongly on the U, and with the same U two codes differed by a quarter in one of our tests. Real carriers in such a crystal may hop as small polarons, which are left out.", "The remaining notes are on the crystal's structure and ground state.", "In our tests on five chlorides and bromides, the gap in r²SCAN with a U was up to 1.5 eV too narrow.", "r²SCAN+U+rVV10 can choose the wrong magnetic order, or give one to a crystal that really has none."], "caution": "Some of these results are doubtful; see the notes after them.", "values": {"electron_mass_mₑ": 2.1, "electron_masses_by_direction_mₑ": {"along b": 1.4, "along a": 1.4, "normal to the ab plane": "over 50"}, "electron_mass_within_layers_mₑ": 1.4, "electron_density_of_states_mass_mₑ": 4.5, "effective_density_of_conduction_states_at_300_K_per_cm3": 2.4e+20, "distance_to_the_next_conduction_band_of_its_spin_eV": 0.01, "distance_to_the_conduction_bottom_of_the_other_spin_eV": 0.21, "hole_mass_mₑ": 8.2, "hole_masses_by_direction_mₑ": {"along b": 5.5, "along a": 5.5, "normal to the ab plane": "over 50"}, "hole_mass_within_layers_mₑ": 5.5, "hole_density_of_states_mass_mₑ": 6.2, "effective_density_of_valence_states_at_300_K_per_cm3": 3.9e+20, "distance_to_the_next_valence_band_of_its_spin_eV": 0.0, "distance_to_the_valence_top_of_the_other_spin_eV": 0.15}, "structure": {"cell": {"a": 6.573, "b": 11.384, "c": 11.789, "beta": 100.71}, "sites": [["Sr", "2a", 0, 0, 0], ["Mn", "2d", 0, 0.5, 0.5], ["Mn", "4g", 0, 0.3333, 0], ["Mn", "4h", 0, 0.1666, 0.5], ["Cl", "4i", 0.1263, 0, 0.3821], ["Cl", "4i", 0.3285, 0, 0.8739], ["Cl", "8j", 0.1289, 0.3339, 0.3849], ["Cl", "8j", 0.2274, 0.1853, 0.1262]], "relaxed_in": "r²SCAN+U+rVV10 (U = 1.7 eV on Mn)", "starting_structure": "a calculated one from the Alexandria database"}, "ground_state": {"method": "r²SCAN+U+rVV10", "program": "dft", "energy_above_hull_meV_per_atom": 36, "magnetic_order": "ferrimagnetic", "kind_of_order_is_decided_in_this_method": false}, "notes_on_the_results": {"notes": ["Electrons: 1.39 mₑ along b, 1.40 along a and over 1800 normal to the ab plane, with a harmonic mean of 2.09. Within the layers the mass runs from 1.39 mₑ along b to 1.40 along a, with a harmonic mean of 1.40. Their density-of-states mass, that of one band with both spins which would hold as many carriers as all their valleys do, is 4.55 mₑ. At the edge's own wavevector, the next band of its spin lies 0.44 eV higher. Among the states within 0.1 eV of the edge, that vertical distance falls to about 0.01 eV. The other spin's edge lies about 0.21 eV higher.", "Holes: 5.45 mₑ along b, 5.48 along a and 2400 normal to the ab plane, with a harmonic mean of 8.19. Within the layers the mass runs from 5.45 mₑ along b to 5.48 along a, with a harmonic mean of 5.46. Their density-of-states mass, that of one band with both spins which would hold as many carriers as all their valleys do, is 6.22 mₑ. At the edge's own wavevector, the next band of its spin lies 0.26 eV lower. Among the states within 0.1 eV of the edge, that vertical distance falls to zero. The other spin's edge lies about 0.15 eV lower.", "The remaining notes are on the crystal's structure and ground state.", "The magnetic order is undecided, since the lowest states are too close to rank with confidence."], "on_the_method": {"known_error": "We have no test on magnets or on bands as narrow as its holes', whose masses depend strongly on the functional and the U, and whose real carriers often hop as small polarons."}}, "run_times": {"this_property": ["r²SCAN+U+rVV10 single point with band energies, 7 runs (18 atoms, 96 k-points, spin-polarised): from 17 s (bands at 54 k-points) to 1.7 min (bands at 320 k-points) on 16 vCPUs, summing to 5.8 min.", "BoltzTraP2, band interpolation and Boltzmann transport (18 atoms, 17 bands, 608 irreducible k-points): 25 s on 4 vCPUs (AMD EPYC).", "Together these used 94 vCPU-minutes."]}}